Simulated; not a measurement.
{"formula": "Ba2YCu2InO7", "space_group": "P4/mmm", "property": "Bader charges", "method": {"name": "r²SCAN+U (U = 3 eV on Cu), with Bader's analysis of the density", "program": "our DFT code", "known_error": "In our tests on over 100 crystals, our DFT code's and VASP's mean charges of an element differed by 0.01 e in the median, and by about 0.3 e at most, in perchlorates, where our DFT code's match a calculation with all the electrons."}, "notes": ["Sites are numbered by element in the order of the structure's list, and are given only where an element's atoms differ by 0.05 e or more.", "A Bader charge is not an oxidation state: in a salt it's usually smaller, and in an alloy it also counts how the atoms share the space.", "Our own script averages the atoms' charges, and gives any maximum of the density on a bond between two like atoms of a non-metal or metalloid to those atoms.", "The remaining notes are on the crystal's structure and ground state.", "In our tests on ten oxides and oxychlorides of divalent Cu, the gap in r²SCAN with a U missed measured ones by 0.4 eV on average, and was from 1.0 too narrow to 0.4 too wide.", "r²SCAN+U can choose the wrong magnetic order, or give one to a crystal that really has none."], "values": {"mean_charges_e": {"Ba": 1.56, "Y": 2.24, "Cu": 1.08, "In": 1.71, "O": -1.32}, "charges_of_unlike_sites_e": {"O1": -1.38, "O2": -1.32, "O3": -1.3}, "mean_basin_volumes_Å3": {"Ba": 22.0, "Y": 11.7, "Cu": 10.0, "In": 15.7, "O": 13.3}}, "structure": {"cell": {"a": 3.823, "c": 12.619}, "sites": [["Ba", "2g", 0, 0, 0.2927], ["Y", "1a", 0, 0, 0], ["Cu", "2h", 0.5, 0.5, 0.1279], ["In", "1d", 0.5, 0.5, 0.5], ["O", "1b", 0, 0, 0.5], ["O", "2h", 0.5, 0.5, 0.3409], ["O", "4i", 0, 0.5, 0.1133]], "relaxed_in": "r²SCAN+U (U = 3 eV on Cu)", "starting_structure": "a calculated one from the Open Quantum Materials Database"}, "ground_state": {"method": "r²SCAN+U", "program": "our DFT code", "energy_above_hull_meV_per_atom": 58, "magnetic_order": "antiferromagnetic"}, "run_times": {"this_property": ["Our DFT code, r²SCAN+U single point with Bader charges (26 atoms, 100 k-points, spin-polarised): 29 s on 16 vCPUs (AMD EPYC)."]}}